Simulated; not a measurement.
{"property": "charge levels of a point defect", "host": "β-Ga₂O₃", "formula": "Ga2O3", "space_group": "C2/m", "defect": "F on a site of O", "symbol": "F_O", "method": "The defects' values and the gaps are calculated by DFT, and not measured. The main ones are the hybrid HSE06's, with PBE0's and r²SCAN's beside them where those were obtained. The program is the DFT code, a plane-wave PAW code, at 420 eV, with one mean-value k-point in each supercell. In every functional the cell is held at r²SCAN's lattice, and the host's sites and the distances between them are r²SCAN's. At each charge r²SCAN relaxed many starts in the small cell (sites, bonds made or broken, spins and random moves), and the best of those in the main cell. HSE06 then relaxed the best few at the charges that might be stable, with further starts where a carrier might settle on one atom. PBE0, whose gap is wider, relaxed HSE06's lowest states again. Charged cells have Kumagai and Oba's correction (Phys. Rev. B 89, 195205), by our own code, with the static permittivity. Band edges are the perfect crystal's in the same functional, a hybrid's from a coarse mesh plus r²SCAN's change to a fine one, and they aren't shifted to the measured gap. As a check of the size, r²SCAN's lowest structures were relaxed again in the large cell. There is no spin–orbit coupling, dispersion term or vibrational energy. Each run's spin is collinear and fixed. Open shells with no net spin were tried only on dangling bonds in a covalent crystal, or where some moments had turned over by themselves. Holes on separate anions were mostly tried only with parallel spins, so their net spin is undecided.", "known_error": "Against 60 measured levels of pairs, most of them in Si and none a deep one in an oxide, this method's HSE06 missed by 0.09 eV on average and by at most 0.42, so close levels or spins may be in the wrong order, and 14 of the 60 came out metastable or at or beyond a band's edge. Against 18 measured binding energies HSE06 missed by 0.21 eV on average and by at most 0.74, nearly always binding too strongly. Other functionals' values weren't checked against measurements. Levels in wide-gap oxides and nitrides are probably less sure, since they move with the share of exact exchange. The large cell moved about 95% of r²SCAN's levels and bindings by 0.09 eV or less, though it tends to move a layered host's further. Searching 61 defects again, with three times the random moves, found a lower state in HSE06 for 5 of them, by 0.2 to 0.5 eV, and at 7 of 183 stable charges.", "definitions": "Each charge has the lowest sites, shape and spin that were found for it, so a level may join states on unlike sites. Levels are thermodynamic. Stable charges, structures and unlabelled values are HSE06's. A level at or just beyond an edge is of a localised state, and may lie inside the real gap, above all where HSE06's is too narrow. Another functional's values are for the same charges, from its own valence band, and may lie outside its own gap. They're left out where no such state was obtained in it, or its lowest isn't counted. A state isn't counted if a carrier has over 30% of its weight spread on the far half of the atoms, so shallow, hydrogen-like levels are missing, and such a donor or acceptor shows as charged across the gap. Nor is one in which the host breaks down at an extreme charge, by joining its anions with more holes than the parts bring or by further atoms leaving their sites, though most that have a milder charge's shape do count, as do most pairs with v_O at +2. Such states weren't searched in full. A state's energy is its cell's less the perfect cell's, with its electrons exchanged at the valence band's top and no reservoir for its atoms. Its nearest atoms are in Å from its middle. An atom's moment is the spin in its share of the cell, which can be a neighbour's dangling bond's. A small v is a vacancy.", "band_gap_eV": {"HSE06": 4.18, "PBE0": 4.9, "r2SCAN": 3.03}, "stable_charges_in_HSE06": [1], "charge_transition_levels": [], "states": [{"method": "HSE06", "charge": 1, "stable_for_fermi_levels_eV": [0.0, 4.18], "net_spin_μB": 0, "structure": "One F lies on a 3-fold site of O, with 3 Ga at 1.93 to 2.19 Å.", "energy_eV": {"HSE06": -244.138}, "of_which_Kumagai_Oba_correction_eV": 0.145, "nearest_atoms": ["F 0.00 0.00 0.00", "Ga -0.52 0.00 -1.86", "Ga -0.38 -1.63 1.40", "Ga -0.38 1.63 1.41", "O -0.52 0.00 2.62"], "next_state_found": {"method": "HSE06", "higher_by_eV": {"HSE06": 0.19}, "net_spin_μB": 0, "structure": "One F lies on a 4-fold site of O, with 4 Ga at 1.94 to 2.34 Å."}}], "search": {"charges_tried": [-1, 0, 1], "r2SCAN_relaxations_in_the_small_cell": 194, "r2SCAN_relaxations_in_the_main_cell": 8, "HSE06_relaxations": 2}, "host_crystal": {"lattice": "relaxed in r²SCAN", "primitive_cell_Å": ["0.0000 3.0389 0.0000", "-1.3883 0.0000 5.6397", "6.1273 -1.5195 0.0024"], "atoms_Å": ["Ga 0.7000 0.0000 1.6630", "Ga 4.0390 1.5195 3.9792", "Ga 3.9246 0.0000 1.0480", "Ga 0.8144 1.5195 4.5941", "O 1.1667 0.0000 3.4363", "O 3.5723 1.5195 2.2059", "O 2.0360 0.0000 0.3591", "O 2.7030 1.5195 5.2830", "O 5.0319 0.0000 4.2674", "O -0.2929 1.5195 1.3748"], "static_permittivity_in_r2SCAN_xx_yy_zz": [10.2, 10.4, 12.2], "supercells": {"small": {"atoms": 80, "nearest_image_Å": 9.5}, "main": {"atoms": 170, "nearest_image_Å": 12.6, "matrix": [[-2, -2, -1], [-4, 1, 0], [1, -1, -2]], "k_point": [0.23, -0.188, -0.083]}, "large": {"atoms": 340, "nearest_image_Å": 16.3}}}, "notes_on_the_results": {"notes_with_values_in_HSE06_unless_they_name_another_method": ["In HSE06 the host traps a hole by itself, 0.24 eV from the band's edge, so a further one that a defect holds no more than 0.05 eV deeper isn't counted."]}, "run_times": ["search of many r²SCAN relaxations, four at a time, in the small cell, 3 runs (80 atoms): 408 to 1,075 s each on 16 vCPUs (AMD EPYC).", "r²SCAN relaxation, in the main cell, 9 runs: 52 to 314 s each on 8 vCPUs (AMD EPYC).", "HSE06 band edges, in the primitive cell (10 atoms): 16 s on 32 vCPUs (AMD EPYC).", "r²SCAN band edges, in the primitive cell, 2 runs (10 atoms): 4 to 44 s each on 32 vCPUs (AMD EPYC).", "HSE06 relaxation, in the main cell, 3 runs: 6 to 7 s each on one H100.", "r²SCAN relaxation, in the large cell: 58 s on 32 vCPUs (AMD EPYC).", "r²SCAN relaxation, in the large cell: 6 s on one H100.", "PBE0 relaxation, in the main cell, 2 runs: 6 to 7 s each on one H100.", "PBE0 band edges, in the primitive cell (10 atoms): 13 s on 32 vCPUs (AMD EPYC)."]}